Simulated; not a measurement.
{"formula": "SrAu2Sn2", "space_group": "P2_1/m", "property": "electric field gradients and quadrupole couplings", "method": {"name": "r²SCAN", "program": "dft", "known_error": "These runs use's own PAW data, which differ from the ground state's."}, "notes": ["The gradients are for atoms at rest. Vzz is the tensor's principal value of largest size. A coupling is the size of eQVzz/h, for the isotope's tabulated quadrupole moment Q (Stone, IAEA, INDC(NDS)-0833, 2021). A site's number counts its element's sites in the structure's order.", "Spin–orbit coupling is left out, which can move the gradients at and beside Au and Sn. In our tests it moved some heavy elements' by next to nothing, and Bi's in Bi₂Se₃ by over half."], "caution": "Some of these results are doubtful; see the notes after them.", "values": {"sites": {"Sr": {"Vzz_1e21_V_per_m2": 1.95, "asymmetry": 0.18, "isotope": "87Sr", "quadrupole_coupling_size_MHz": 14.4, "highest_NQR_line_MHz": 2.39}, "Au1": {"Vzz_1e21_V_per_m2": -4.35, "asymmetry": 0.35, "Vzz_axis": "towards a neighbouring Sn", "isotope": "197Au", "quadrupole_coupling_size_MHz": 57.5, "highest_NQR_line_MHz": 29.3}, "Au2": {"Vzz_1e21_V_per_m2": 3.21, "asymmetry": 0.18, "Vzz_axis": "at 18° to its shortest bond (to Sn)", "isotope": "197Au", "quadrupole_coupling_size_MHz": 42.4, "highest_NQR_line_MHz": 21.3}, "Sn1": {"Vzz_1e21_V_per_m2": -1.84, "asymmetry": 0.98}, "Sn2": {"Vzz_1e21_V_per_m2": -11.6, "asymmetry": 0.3}}}, "structure": {"cell": {"a": 4.792, "b": 4.684, "c": 11.229, "beta": 92.07}, "sites": [["Sr", "2e", 0.237, 0.25, 0.2414], ["Au", "2e", 0.2514, 0.25, 0.6361], ["Au", "2e", 0.8014, 0.25, 0.9994], ["Sn", "2e", 0.2922, 0.25, 0.8755], ["Sn", "2e", 0.7451, 0.25, 0.5025]], "relaxed_in": "r²SCAN", "starting_structure": "a guess, made by putting other elements into another crystal's structure, and relaxing or resizing it with learned potentials"}, "ground_state": {"method": "r²SCAN", "program": "dft", "energy_above_hull_meV_per_atom": 0, "magnetic_order": "none"}, "notes_on_the_results": {"notes": ["By Löwdin's projections in the DFT code, Au1's d orbitals hold 9.62 electrons, and dxy + dx²−y² − (dxz + dyz)/2 − dz² is 0.00, with z along the axis of Vzz; Au2's d orbitals hold 9.65 electrons, and dxy + dx²−y² − (dxz + dyz)/2 − dz² is 0.00, with z along the axis of Vzz. These counts move charge from anions to cations, so they compare only between sites with like neighbours, and to about 0.03 electron. A positive imbalance makes Vzz more positive, but uneven p orbitals, which aren't counted, often outweigh it.", "The gradient at Au1 and Au2 is less sure than the known error says. Those of linear gold(I) were 11 to 38% too small, and those of square-planar gold(III) up to 1.9 mm/s off, most of all where the measured one is near zero.", "At Sr, Sn1 and Sn2, a coarser mesh of k-points may change the gradient by up to a quarter, or by 0.04 × 10²¹ V/m² where it is small.", "Where the asymmetry is near 1, Vzz's sign and axis say little."]}, "run_times": {"this_property": ["r²SCAN single point with electric field gradients (10 atoms, 1,584 k-points): 85 s on 16 vCPUs (Intel Xeon).", "r²SCAN single point with electric field gradients on a coarser k-mesh as a check (10 atoms, 756 k-points): 4.1 min on 4 vCPUs (Intel Xeon).", "r²SCAN single point (10 atoms, 336 k-points): 26 s on 16 vCPUs (AMD EPYC).", "Together these used 46 vCPU-minutes."]}}